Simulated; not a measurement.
{"formula": "Bi3Se4", "space_group": "R-3m", "property": "one free layer's structure and bands, and the energy to peel it off the crystal", "method": {"name": "r²SCAN+rVV10", "program": "dft", "known_error": "In our tests its exfoliation energies lay within the wide scatter of measurements for three crystals and 35% under the one measurement for a fourth, and of gapless layers only graphene has been compared, whose work function it put 0.3 eV too low."}, "notes": ["The layer's values leave out spin–orbit coupling.", "The shortest contact between the crystal's layers is Se–Se.", "The layer was relaxed with about 14 Å of vacuum between its images, keeping its symmetry, and wasn't tested for distortions or unstable vibrations. Its cell is converged to about 0.3% by its stress, with any steps made between relaxations in fixed cells.", "The space group and the ground state are the bulk crystal's, as are the sizes of the errors in the later notes, though their warnings about the method hold for the layer too."], "values": {"exfoliation_energy_meV_per_Å2": 19.0, "exfoliation_energy_meV_per_atom": 44, "layer_band_gap_eV": 0.0, "layer_states_at_fermi_level_per_eV_per_atom": 0.31, "layer_work_function_eV": 4.65, "layer_magnetic_order": "none", "layer_thickness_between_outermost_nuclei_Å": 9.99, "layer_strain_when_freed_percent": -0.5, "layer_spacing_in_the_crystal_Å": 12.57, "shortest_contact_between_layers_Å": 3.65}, "structure": {"free_layer": {"layer_group_in_its_standard_setting": "p-3m1", "cell": {"a": 4.302, "b": 4.302, "gamma": 120.0}, "columns": ["element", "x", "y", "height_Å"], "atoms": [["Bi", 0.6667, 0.3333, -3.606], ["Bi", 0.0, 0.0, 0.0], ["Bi", 0.3333, 0.6667, 3.606], ["Se", 0.0, 0.0, -4.994], ["Se", 0.3333, 0.6667, -1.631], ["Se", 0.6667, 0.3333, 1.631], ["Se", 0.0, 0.0, 4.994]], "relaxed_in": "r²SCAN+rVV10"}, "bulk_crystal": {"cell": {"a": 4.324, "c": 37.704}, "sites": [["Bi", "3a", 0, 0, 0], ["Bi", "6c", 0, 0, 0.4281], ["Se", "6c", 0, 0, 0.1313], ["Se", "6c", 0, 0, 0.2905]], "relaxed_in": "r²SCAN+rVV10", "starting_structure": "a calculated one from the Materials Project"}}, "ground_state": {"method": "r²SCAN+rVV10", "program": "dft", "energy_above_hull_meV_per_atom": 76, "magnetic_order": "none"}, "run_times": {"this_property": ["r²SCAN+rVV10 single point, 5 runs (7 atoms, 1,014 k-points): 11 to 51 s each on 16 vCPUs (AMD EPYC), summing to 2.4 min.", "r²SCAN+rVV10 single point, 2 runs (7 atoms, 169 k-points, cell with vacuum): 11 to 14 s each on 4 vCPUs (AMD EPYC).", "r²SCAN+rVV10 relaxation in a fixed cell, 3 runs (7 atoms, 169 k-points, cell with vacuum): from 15 s to 29 s (both of those: 3 steps) on 16 vCPUs (AMD EPYC), summing to 72 s.", "r²SCAN+rVV10 single point with band energies (7 atoms, 169 k-points, bands at 77 k-points, cell with vacuum): 18 s on 16 vCPUs (AMD EPYC).", "Together these used 64 vCPU-minutes."]}}